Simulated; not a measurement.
{"formula": "SrYCuS3", "space_group": "Cmcm", "property": "lattice thermal conductivity", "of": {"temperature_K": 300}, "method": {"name": "harmonic phonons by finite displacements in r²SCAN", "program": "Our DFT code for the forces and phonopy 4.13 for the interpolation, with our own scripts for the force constants and sums", "known_error": "In our tests of r²SCAN, 11 of 136 crystals with a measured structure had an imaginary mode, and in 7 crystals whose lowest mode was at 20i to 73i cm⁻¹, VASP's lay within 9 cm⁻¹ of it."}, "notes": ["Wavevectors q are in the reciprocal axes of the conventional cell. After ≡ comes the shortest equivalent one.", "The remaining notes are on the crystal's structure and ground state.", "r²SCAN puts Cu's and Ag's filled d levels too high, so such a compound's gap is typically 0.6 to 1.1 eV too narrow, and can close."], "structure": {"cell": {"a": 3.935, "b": 13.002, "c": 10.223}, "sites": [["Sr", "4c", 0, 0.2515, 0.25], ["Y", "4a", 0, 0, 0], ["Cu", "4c", 0, 0.5276, 0.25], ["S", "4c", 0, 0.9245, 0.25], ["S", "8f", 0, 0.3638, 0.5701]], "relaxed_in": "r²SCAN", "starting_structure": "a calculated one from the Alexandria database"}, "values": {"conductivity_W_per_m_K": null}, "ground_state": {"method": "r²SCAN", "program": "our DFT code", "energy_above_hull_meV_per_atom": 0, "magnetic_order": "none"}, "notes_on_the_results": {"notes": ["No conductivity was calculated, since the Boltzmann equation needs every phonon to be real.", "There are imaginary modes at 1 of the 6 wavevectors that were calculated. The lowest calculated mode is 26i cm⁻¹ at the zone-boundary point q = (1, 0, 0) ≡ (0, 1, 0). It has 42% of its kinetic energy on Sr, 24% on S, 23% on Y and 10% on Cu, and moves the atoms mostly along c. Sr moves furthest. So the crystal would distort at 0 K, unless zero-point motion prevents it. Heat can make such a structure stable, which harmonic phonons can't show."]}, "run_times": {"this_property": ["Our DFT code, r²SCAN single point, 15 runs (12 atoms, 96 k-points): 16 to 32 s each on 4 vCPUs (AMD EPYC), summing to 7.4 min.", "Our DFT code, r²SCAN single point, 41 runs (24 atoms, 48 k-points): 14 to 49 s each on 16 vCPUs, summing to 14 min.", "Our DFT code, r²SCAN DFPT permittivity and Born charges with their ground state (12 atoms, 81 k-points, further k-points of its own for the field's response): 30 s on 16 vCPUs (AMD EPYC).", "phonopy, phonon spectrum and thermal properties from given force constants (12 atoms): 6 s on 4 vCPUs (Intel Xeon).", "phonopy, phonon density of states from given force constants (12 atoms): 3 s on 4 vCPUs (Intel Xeon).", "Together these used 4.4 vCPU-hours."]}}